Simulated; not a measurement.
{"formula": "CaCo2O4", "space_group": "Pnma", "property": "point defect", "of": {"defect": "Y on Ca's site"}, "method": {"name": "r²SCAN supercell at one k-point, searched from several starting structures in PBEsol, corrected for its size, and set against HSE06's band edges", "program": "VASP 6.6.1, with our DFT code for the band edges and the permittivity, and pydefect 0.10.1 for the correction"}, "notes": ["Charges from +1 to −1 were calculated, in a supercell of 112 atoms whose images lie 10.5 Å apart. There, at one mean-value k-point, away from Γ, VASP relaxed ten defect structures with PBEsol, and then, with r²SCAN, the best at each charge that the defect held. A relaxation stops, often at its first step in the second functional, once it is predicted to gain under 4 meV more in the first or 8 meV in the second, and that gain is counted. One that runs out of steps may have up to 50 meV left. The size correction (after Kumagai and Oba) uses a static permittivity of 11.4 to 11.6 by axis.", "The remaining notes are on the crystal's structure and ground state.", "A real form can lie above another if it is made at high pressure or temperature. DFT can also misrank two forms, as r²SCAN puts rutile above anatase, and hcp Co above bcc.", "The gap in r²SCAN is typically 20 to 30% too narrow, by our tests."], "caution": "Some of these results are doubtful; see the notes after them.", "structure": {"cell": {"a": 8.763, "b": 2.899, "c": 10.244}, "sites": [["Ca", "4c", 0.2385, 0.25, 0.1638], ["Co", "4c", 0.056, 0.25, 0.3883], ["Co", "4c", 0.0844, 0.25, 0.9024], ["O", "4c", 0.0804, 0.25, 0.5719], ["O", "4c", 0.3026, 0.25, 0.8453], ["O", "4c", 0.3862, 0.25, 0.5235], ["O", "4c", 0.4681, 0.25, 0.288]], "relaxed_in": "r²SCAN", "starting_structure": "a calculated one from the Materials Project"}, "values": {"host_band_gap_eV": 3.56, "stable_charges": [1, 0], "further_charges_may_be_stable": true, "transition_levels": [{"charges": "+1/0", "above_valence_band_eV": null, "below_conduction_band_eV": null}], "formation_energy_with_fermi_level_at_valence_band_top_eV": {"+1": -1.2, "0": null}, "formation_energy_with_fermi_level_in_mid_gap_eV": 0.58, "growth_for_these_energies": {"favours_the_defect": "most", "chemical_potentials_from_elements_at_0_K_eV": {"Y": -7.19, "Ca": -4.78}, "in_equilibrium_with": ["solid CaO from the Materials Project", "solid Co₃O₄ from the Materials Project", "solid Y₂O₃ from the Materials Project"]}, "unpaired_electrons": {"+1": 0, "0": 1}}, "ground_state": {"method": "r²SCAN", "program": "our DFT code", "energy_above_hull_meV_per_atom": 34, "magnetic_order": "none"}, "notes_on_the_results": {"notes": ["Aligned by the mean electrostatic potential, HSE06's valence-band top lies 1.53 eV below r²SCAN's, and its conduction-band bottom 0.79 eV above r²SCAN's, whose gap is 1.23 eV with the supercell's settings. Unless it is said below, a deep level stays put while those edges move, so its depth changes by that edge's shift.", "It isn't known whether the defect can turn negative.", "At a charge of +1, it has 8 O at 2.28 to 2.38 Å and 1 Co at 2.83 Å, where Ca had 8 O at 2.32 to 2.42 Å and 1 Co at 2.80 Å. At a charge of 0 the defect has the localised electron. 50% of its orbital is on one Co, with 16% in all on two more Co nearby. The first Co's 6 bonds to O, of 1.88 to 1.97 Å, lengthen by between 0.00 and 0.10 Å.", "The following capture's numbers are only for information, and aren't settled, since the energy of one of its two charges isn't. At a charge of 0 the defect can capture a hole from the valence-band top, which frees 3.20 eV. The atoms then move, by 0.9 amu^½ Å in mass-weighted distance, and give 0.27 eV to phonons, so the emission peaks at 2.94 eV. Of that relaxation, 0.07 eV is the correction for the cell's size, mostly for the ions' polarisation beyond it. The motion and its forces are only those within the cell. By the forces that set off that motion, the phonons' mean energy is 60 meV, and so the Huang–Rhys factor is 4.4. That makes the band 0.30 eV wide at half its height in the cold, and 0.33 eV at 300 K. The two states' parabolas cross 8.1 eV up, which is the classical barrier to capture without light. Any error in HSE06's gap passes into these energies.", "At a charge of −1 the extra electrons spread widely from each of the search's usual starting structures that settled in PBEsol, whose conduction band lies too low. So four distorted starting structures were relaxed again at a k-point where that band lies 0.07 eV higher. None gave a settled structure with those electrons localised in the gap. A DX centre isn't ruled out.", "At a charge of 0 the electron is loosely trapped. In our tests such ones came out up to 1.1 eV deeper than in HSE06, so that charge's energy and levels aren't settled.", "These numbers aren't settled, and are only for information. With the Fermi level at the valence-band top, the formation energy came out at 2.00 eV at a charge of 0. A localised carrier's energy is from an orbital of the distorted cell without it, and moves with its band edge from r²SCAN to HSE06. Counted from the valence-band top, the runs put the level (+1/0) at 3.20 eV.", "O₂ is taken as no richer than at 1000 K and 1 bar, and all else is at 0 K. With the Fermi level less than 1.20 eV above the valence-band top its energy is below zero, so it would form until it had pushed the Fermi level back.", "Only the nearest neighbours are listed, so longer bonds may be left out. The host's Co may turn high-spin beside a defect, which wasn't sought, so lower states may have been missed. Where Y has a partly filled d shell, its levels are less sure, since r²SCAN misplaces such a shell. HSE06 may make the gap of a non-magnetic compound of Co far too wide, as it does pyrite's by over 1 eV, so levels may lie nearer one edge or both than is given. The edges' error also passes into the formation energies of charged states, and of those with a shallow or localised carrier.", "The remaining notes are on the crystal's structure and ground state.", "The crystal lies 34 meV per atom above another structure of this formula, one from the Materials Project in space group Pmmn."], "on_the_method": {"known_error": "Twenty donors' levels were 0.15 eV from measured ones on average, but the seven deeper than 0.1 eV were 0.4 off and the worst 1.4; formation energies were 0.5 eV off for Schottky and Frenkel pairs, nearly all in halides, and a like calculation of neutral oxygen vacancies was 0.8 eV off."}}, "run_times": {"this_property": ["Our DFT code, r²SCAN single point (28 atoms, 40 k-points): 13 s on 4 vCPUs (AMD EPYC).", "Our DFT code, HSE06 single point with band energies (28 atoms, 81 k-points, bands at 4 k-points): 5.1 min on 16 vCPUs (AMD EPYC).", "Our DFT code, r²SCAN single point with band energies (28 atoms, 108 k-points, bands at 4 k-points): 30 s on 4 vCPUs (AMD EPYC).", "Our DFT code, r²SCAN DFPT Γ-point phonons, permittivity and Born charges with their ground state (28 atoms, 108 k-points, further k-points of its own for the field's response): 1.9 min on 16 vCPUs (AMD EPYC).", "pydefect, finite-size charge corrections, 14 runs: 3 to 4 s each on 4 vCPUs (AMD EPYC), summing to 43 s.", "Its runs, timed or not, include those on the perfect crystal, and any on an element, but not those behind its hull of competing phases."]}}